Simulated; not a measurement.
{"formula": "Rb2NaNpS4", "space_group": "P2/m", "property": "magnetic ordering temperature, exchange couplings and magnons", "method": {"name": "r²SCAN+rVV10 fit to collinear orders' energies, with a classical Monte Carlo", "program": "The DFT code and UppASD 6.0.2", "known_error": "Our tests had too few crystals with such spins to give its error."}, "notes": ["The couplings are from the energies of collinear orders, with the relaxed crystal held. 16 runs were made, in cells of up to 32 atoms. The k-meshes have 24 to 48 points.", "The Curie–Weiss temperature is much rougher than an ordering temperature, and can have the wrong sign where couplings compete.", "With the same couplings, quantum spins S would have mean-field and Curie–Weiss temperatures (S + 1)/S times as large as these classical ones.", "The remaining notes are on the crystal's structure and ground state.", "A partly filled 5f shell has several states in r²SCAN, and a calculation can end in one that is up to 0.1 eV per atom above the lowest, with another gap and another ranking of the magnetic orders.", "The ground state's moments on neptunium are the spins alone, without the orbital moments that spin–orbit coupling brings. The real moments on neptunium, and their order, may be quite different, or they may vanish.", "r²SCAN puts the filled 5f levels of neptunium too high and the empty ones too low, so the real gap may be much wider than r²SCAN's.", "With spin–orbit coupling a gap in r²SCAN+rVV10 is usually too narrow, so it needn't be nearer the real one than the gap without.", "r²SCAN+rVV10 can choose the wrong magnetic order, or give one to a crystal that really has none."], "caution": "Some of these results are doubtful; see the notes after them.", "values": {"neel_temperature_K": null}, "structure": {"cell": {"a": 7.012, "b": 4.122, "c": 7.874, "beta": 107.24}, "sites": [["Rb", "1a", 0, 0, 0], ["Rb", "1e", 0.5, 0.5, 0], ["Na", "1f", 0, 0.5, 0.5], ["Np", "1g", 0.5, 0, 0.5], ["S", "2m", 0.2689, 0, 0.6905], ["S", "2n", 0.2876, 0.5, 0.3078]], "relaxed_in": "r²SCAN+rVV10", "starting_structure": "a calculated one from the Alexandria database"}, "ground_state": {"method": "r²SCAN+rVV10", "program": "dft", "energy_above_hull_meV_per_atom": 62, "magnetic_order": "antiferromagnetic"}, "notes_on_the_results": {"notes": ["Because of the f moments of Np, none of the figures below is given as a value.", "They are fitted to E = −Σ J e·e over pairs of unit vectors, so a positive J favours parallel spins. There are 5 couplings, out to 8.2 Å, which take in those of longer bonds. The fit misses the energies by 0.19 meV per spin, where those energies span 28 meV per spin. The spins are Np 2.0 μB, by the orders' net moments. Spin–orbit coupling is left out, and the functional describes the f moments of Np badly, so what follows may be far from the truth.", "The chief couplings in meV, each with the first atom's number of such neighbours and how their spins lie: Np–Np +13.1 (2 at 4.12 Å, parallel), −0.31 (2 at 7.01 Å, opposed), +0.21 (2 at 7.87 Å, parallel), −0.33 (4 at 8.13 Å, opposed), −0.41 (2 at 8.24 Å, parallel).", "All of one atom's couplings add up to: Np +27.8 meV. In such a sum each counts as positive where it favours this order. In the model, parallel spins lie 1.9 meV per spin above this order, with the structure held.", "In the model this order is stable against every small turn, so no spiral, canting or other order lies lower.", "In a classical Monte Carlo (UppASD) it orders at 37 K, against 108 K in mean field. The Curie–Weiss temperature is +93 K for these classical spins.", "Magnons, by UppASD's linear spin-wave theory without anisotropy: their band is 55 meV wide, and long waves travel at 4.3 km/s in the fastest direction and 1.0 in the slowest."]}, "run_times": {"this_property": ["r²SCAN+rVV10 single point, 16 runs (spin-polarised): from 44 s (16 atoms, 48 k-points) to 3.6 min (32 atoms, 24 k-points) on 16 vCPUs (Intel Xeon), summing to 22 min.", "UppASD, classical Heisenberg Monte Carlo temperature scan with the model's ground state and spin waves (2 spins and 12 couplings per cell, supercells of some thousands of spins): 22 s on 16 vCPUs (AMD EPYC).", "Together these used 5.9 vCPU-hours."]}}